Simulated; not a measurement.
{"material": "amorphous SiO₂/largely crystalline HfO₂ with an oxide layer of 50% Li and 50% Lu", "family": "dipole layers between amorphous silica and largely crystalline hafnia", "design": {"dopant": "Li", "codopant": "Lu", "share": 50}, "added_cations_1e14_per_cm2": {"Li": 3.63, "Lu": 3.63}, "method": "Learned potentials made this structure. NEP89 quenched the two films, and PET-MAD relaxed them, and then, with every mass set to 25 u, melted the middle of the stack at 5000 K, held it at 3200 K for 4.5 ps, cooled it to 1400 K in 9 ps and then to 100 K, and relaxed it. r²SCAN at 500 eV (PAW, Γ point, dipole correction) then relaxed it for up to 12 steps, towards 0.12 eV/Å. Atoms tagged 0 stayed where the potentials put them, and those tagged 2 moved as one body. The undoped stacks' and crystalline oxides' values were calculated beforehand in the DFT code, with the same PAW files. A threshold shift is the vacuum step of a blank, which is the same stack with a layer of HfO₂, less this stack's.", "check_against_measurements": "This method missed its check: for six elements, differences between mean shifts were 0.32 V off, where 0.25 was allowed and predicting no change gives 0.44. That supports a large change's direction, and not its size. The other quantities are unchecked. No measured shift was compared for Li. No measured shift was compared for Lu.", "limits": "There is no silicon channel, gate metal or fixed charge, and the layer was put at the interface by hand. The potentials have no explicit long-range electrostatics. PET-MAD's energies favour large dipoles more than r²SCAN's do, so it probably exaggerates differences between layers. The slab's free faces can set its gap. The melt's height is fixed by an assumed volume for each oxide, which the added thickness mostly repeats.", "note": "This is one small glass. Its step scatters from glass to glass by 0.6 to 1.2 V, depending on the layer, so only the mean of many is a prediction. A state's shares are as the DFT code divides it among the atoms, and another division would give other shares.", "zero_of_the_shifts": "The blank only adds HfO₂ to HfO₂, which should shift nothing, yet its vacuum step lies 0.26 ± 0.05 V from that of the stack with no layer, for an unknown cause. So the zero of these shifts is unsure by about that much, and those from the blank were mostly more negative than the measured ones.", "threshold_shift_of_all_cells_V": {"mean": -0.632, "standard_error": 0.084, "cells": 128, "mean_from_the_stack_with_no_layer": -0.367}, "r2SCAN": {"vacuum_step_hafnia_less_silica_eV": -1.109, "slab_gap_eV": 4.024, "highest_filled_state_shares": {"O": 0.93, "Si": 0.04, "Hf": 0.0, "Li": 0.03, "Lu": 0.0}, "lowest_empty_state_shares": {"O": 0.41, "Si": 0.01, "Hf": 0.58, "Li": 0.0, "Lu": 0.01}, "threshold_shift_V": -0.682, "largest_force_left_eV_per_angstrom": 0.189, "dopants": {"Li": {"effective_coordination_number": 2.78, "oxygen_bond_angstrom": 1.92, "share_of_its_oxygens_on_Si": 0.73, "share_of_its_oxygens_on_Hf": 0.45}, "Lu": {"effective_coordination_number": 4.48, "oxygen_bond_angstrom": 2.168, "share_of_its_oxygens_on_Si": 0.69, "share_of_its_oxygens_on_Hf": 0.44}}, "Si_O_Si_bridges": 37, "oxygens_on_one_Si": 23, "O_O_bonds": 0}, "structure_from_the_learned_potentials": {"cell_angstrom": [10.5, 10.5, 28.0], "elements": "O O Si O Si O Si O O O O Si O Si O O Si O O O O O O Si O O O O Si O O O Si Si Si O O Si O O Si O Si O O Si Si O O Si O Si Si O Si Si O O O O O O O O O O O Si O O Si Si Hf O O Hf O Hf Hf O O O O O O Hf O Hf O O O O O Hf Hf O Hf Hf O O Hf Hf O O Hf Hf Hf O O Hf O Hf O O O O O O Hf Hf O O O Hf O Hf O O O O O O O O O O O O Hf O O O Hf Hf Li O O Li Lu O Li O Lu O Lu O Lu O O Li", "tags": "1110001100010010101011111100111101111010010011000101000010111001101101012222221122122222112122221221112112112121112222121212112111211111211211211111111111111111", "positions_angstrom": [[6.563, 2.321, 10.237], [2.938, 5.453, 10.014], [8.271, 7.652, 13.029], [10.055, 2.446, 8.942], [4.059, 4.326, 5.992], [10.076, 6.903, 7.783], [2.088, 5.033, 11.376], [7.859, 1.383, 12.397], [9.13, 8.247, 5.905], [6.52, 6.773, 7.746], [8.006, 0.011, 5.837], [5.892, 8.774, 11.28], [5.602, 4.932, 5.926], [1.937, 6.441, 5.684], [0.902, 7.838, 9.705], [5.473, 0.71, 6.574], [2.496, 8.043, 15.747], [7.048, 4.171, 7.978], [9.086, 3.0, 13.994], [9.766, 10.467, 7.69], [8.758, 0.49, 10.146], [5.551, 8.054, 9.875], [2.127, 9.91, 12.226], [3.013, 1.459, 9.446], [5.358, 4.633, 9.707], [1.084, 8.324, 15.02], [3.003, 5.303, 5.146], [2.064, 6.485, 7.309], [9.328, 1.679, 13.033], [9.856, 4.014, 17.177], [3.575, 2.954, 9.731], [2.89, 4.17, 17.141], [3.913, 1.186, 6.418], [8.103, 0.131, 17.81], [6.857, 3.923, 9.598], [4.527, 9.024, 12.094], [1.338, 6.234, 12.122], [9.46, 9.825, 6.2], [6.84, 7.919, 12.282], [7.665, 1.368, 8.031], [1.809, 9.397, 5.941], [8.106, 7.761, 9.675], [6.841, 5.403, 6.923], [6.835, 9.361, 7.95], [10.275, 2.078, 11.788], [0.41, 2.543, 10.38], [6.793, 7.977, 8.805], [0.389, 10.054, 5.416], [3.007, 0.001, 5.708], [3.616, 10.364, 11.952], [3.948, 2.685, 5.699], [3.859, 4.459, 9.115], [1.074, 7.456, 8.144], [0.328, 6.162, 5.379], [9.141, 1.09, 8.706], [9.542, 6.713, 6.257], [4.321, 1.096, 12.823], [3.537, 4.511, 7.472], [3.838, 0.468, 10.412], [6.459, 10.252, 10.962], [8.013, 4.48, 10.461], [3.166, 1.264, 7.864], [1.465, 8.93, 7.504], [0.995, 4.0, 10.695], [3.013, 4.352, 12.553], [2.218, 7.992, 5.179], [3.556, 2.625, 14.769], [7.385, 1.045, 10.904], [8.254, 5.712, 6.143], [1.516, 1.413, 10.004], [6.946, 0.243, 7.08], [4.664, 1.493, 14.417], [9.816, 8.809, 22.417], [2.813, 2.312, 20.848], [8.062, 4.716, 22.844], [8.065, 0.901, 21.329], [9.811, 2.314, 20.845], [4.564, 0.901, 21.332], [4.759, 4.962, 17.451], [9.777, 6.612, 17.26], [2.813, 7.559, 20.832], [1.065, 9.953, 22.849], [7.925, 7.94, 14.613], [8.068, 9.958, 22.85], [9.815, 5.032, 21.029], [6.315, 8.81, 22.421], [6.313, 10.286, 21.04], [1.066, 6.147, 21.312], [9.542, 8.618, 12.691], [1.1, 3.718, 18.878], [4.561, 9.957, 22.854], [3.738, 7.767, 14.795], [9.82, 7.56, 20.829], [2.815, 3.565, 22.43], [6.314, 3.568, 22.425], [8.062, 2.272, 22.801], [2.804, 2.544, 18.718], [9.813, 3.566, 22.427], [9.816, 10.286, 21.033], [8.063, 4.812, 15.503], [3.045, 4.468, 14.588], [8.19, 5.209, 17.606], [4.566, 2.27, 22.805], [1.196, 6.335, 19.16], [6.129, 7.823, 18.646], [1.065, 0.9, 21.327], [1.054, 5.19, 17.43], [4.48, 6.36, 18.974], [1.064, 7.511, 22.788], [9.64, 8.052, 18.688], [1.065, 4.71, 22.845], [7.68, 2.802, 15.578], [4.661, 5.34, 15.395], [5.72, 8.688, 16.84], [6.315, 5.033, 21.024], [8.067, 7.517, 22.783], [6.31, 2.312, 20.845], [2.816, 5.03, 21.031], [2.642, 7.864, 18.727], [8.065, 6.15, 21.31], [4.628, 0.224, 15.36], [4.566, 4.714, 22.846], [4.669, 1.124, 19.184], [2.814, 8.808, 22.42], [2.918, 1.214, 17.334], [9.867, 2.572, 18.718], [1.06, 2.267, 22.802], [4.678, 3.58, 18.913], [2.381, 6.796, 16.893], [7.77, 9.136, 18.719], [6.316, 7.563, 20.831], [9.339, 9.702, 17.103], [0.939, 1.254, 19.158], [2.804, 9.156, 16.941], [8.248, 1.074, 19.219], [6.531, 0.674, 17.453], [4.568, 7.516, 22.783], [8.038, 6.564, 19.179], [6.355, 2.376, 18.778], [2.814, 10.284, 21.036], [6.414, 6.294, 17.189], [4.42, 8.949, 18.979], [4.565, 6.149, 21.31], [4.492, 10.384, 17.369], [8.487, 6.148, 10.706], [8.076, 3.703, 19.019], [1.165, 4.938, 15.167], [9.574, 8.635, 9.241], [9.721, 4.995, 14.204], [6.154, 2.189, 14.53], [1.427, 10.484, 17.822], [8.779, 6.156, 12.749], [0.96, 8.245, 11.807], [8.735, 1.63, 16.945], [5.766, 7.363, 15.255], [6.431, 3.606, 17.072], [9.726, 9.256, 14.994], [9.801, 0.563, 14.048], [0.936, 8.902, 18.821], [4.762, 2.537, 11.341]]}, "structure_after_r2SCAN": {"cell_angstrom": [10.5, 10.5, 28.0], "elements": "O O Si O Si O Si O O O O Si O Si O O Si O O O O O O Si O O O O Si O O O Si Si Si O O Si O O Si O Si O O Si Si O O Si O Si Si O Si Si O O O O O O O O O O O Si O O Si Si Hf O O Hf O Hf Hf O O O O O O Hf O Hf O O O O O Hf Hf O Hf Hf O O Hf Hf O O Hf Hf Hf O O Hf O Hf O O O O O O Hf Hf O O O Hf O Hf O O O O O O O O O O O O Hf O O O Hf Hf Li O O Li Lu O Li O Lu O Lu O Lu O O Li", "tags": "1110001100010010101011111100111101111010010011000101000010111001101101012222221122122222112122221221112112112121112222121212112111211111211211211111111111111111", "positions_angstrom": [[6.655, 2.366, 10.225], [3.0, 5.556, 9.84], [8.175, 7.881, 12.752], [10.055, 2.446, 8.942], [4.059, 4.326, 5.992], [10.076, 6.903, 7.783], [2.16, 5.086, 11.155], [7.876, 1.326, 12.408], [9.13, 8.247, 5.905], [6.52, 6.773, 7.746], [8.006, 0.011, 5.837], [5.738, 8.874, 11.189], [5.602, 4.932, 5.926], [1.937, 6.441, 5.684], [0.88, 7.762, 9.736], [5.473, 0.71, 6.574], [2.222, 8.222, 15.226], [7.048, 4.171, 7.978], [8.814, 3.229, 13.778], [9.766, 10.467, 7.69], [8.763, 0.493, 10.147], [5.494, 8.095, 9.804], [1.927, 9.916, 12.032], [3.016, 1.504, 9.419], [5.4, 4.658, 9.735], [0.836, 8.367, 14.378], [3.003, 5.303, 5.146], [2.064, 6.485, 7.309], [9.305, 1.881, 12.966], [9.449, 4.345, 16.595], [3.648, 2.975, 9.689], [2.496, 4.421, 16.707], [3.913, 1.186, 6.418], [7.684, 0.436, 17.314], [6.902, 3.94, 9.609], [4.403, 9.156, 12.028], [1.605, 6.183, 12.197], [9.46, 9.825, 6.2], [6.616, 7.954, 12.228], [7.665, 1.368, 8.031], [1.809, 9.397, 5.941], [8.097, 7.797, 9.688], [6.841, 5.403, 6.923], [6.835, 9.361, 7.95], [10.212, 2.35, 11.727], [0.406, 2.689, 10.323], [6.793, 7.977, 8.805], [0.389, 10.054, 5.416], [3.007, 0.001, 5.708], [3.399, 10.407, 11.742], [3.948, 2.685, 5.699], [3.931, 4.474, 9.07], [1.074, 7.456, 8.144], [0.328, 6.162, 5.379], [9.141, 1.09, 8.706], [9.542, 6.713, 6.257], [3.893, 1.313, 12.456], [3.537, 4.511, 7.472], [3.719, 0.284, 10.174], [6.411, 10.308, 10.916], [8.057, 4.546, 10.447], [3.166, 1.264, 7.864], [1.465, 8.93, 7.504], [0.96, 4.192, 10.484], [3.152, 4.26, 12.158], [2.218, 7.992, 5.179], [3.103, 2.906, 14.425], [7.386, 1.062, 10.896], [8.254, 5.712, 6.143], [1.555, 1.582, 10.068], [6.946, 0.243, 7.08], [4.209, 1.81, 13.996], [9.393, 9.132, 21.894], [2.389, 2.635, 20.326], [7.638, 5.039, 22.321], [7.642, 1.224, 20.806], [9.387, 2.637, 20.323], [4.14, 1.224, 20.809], [4.333, 5.246, 17.001], [9.4, 6.93, 16.738], [2.389, 7.882, 20.309], [0.641, 10.276, 22.326], [7.867, 8.057, 14.362], [7.644, 10.281, 22.327], [9.391, 5.355, 20.506], [5.892, 9.133, 21.898], [5.89, 10.609, 20.517], [0.642, 6.47, 20.789], [9.306, 9.005, 12.428], [0.65, 4.012, 18.373], [4.138, 10.28, 22.332], [3.463, 7.955, 14.291], [9.396, 7.883, 20.306], [2.391, 3.888, 21.907], [5.89, 3.891, 21.902], [7.639, 2.595, 22.278], [2.385, 2.832, 18.199], [9.389, 3.889, 21.905], [9.392, 10.609, 20.51], [7.504, 5.111, 15.017], [2.708, 4.77, 14.11], [7.796, 5.535, 17.105], [4.142, 2.593, 22.282], [0.791, 6.65, 18.648], [5.72, 8.115, 18.129], [0.641, 1.224, 20.805], [0.681, 5.464, 16.95], [4.076, 6.669, 18.5], [0.641, 7.834, 22.265], [9.241, 8.367, 18.191], [0.641, 5.033, 22.322], [7.158, 3.103, 15.081], [4.315, 5.566, 14.928], [5.312, 8.928, 16.302], [5.891, 5.356, 20.501], [7.644, 7.84, 22.26], [5.886, 2.635, 20.322], [2.393, 5.353, 20.508], [2.244, 8.162, 18.218], [7.642, 6.473, 20.787], [4.287, 0.532, 14.914], [4.142, 5.037, 22.323], [4.238, 1.43, 18.664], [2.39, 9.131, 21.897], [2.482, 1.455, 16.855], [9.437, 2.87, 18.174], [0.636, 2.59, 22.279], [4.268, 3.885, 18.467], [2.091, 7.025, 16.411], [7.348, 9.44, 18.2], [5.893, 7.886, 20.308], [8.998, 10.048, 16.696], [0.496, 1.561, 18.634], [2.393, 9.406, 16.359], [7.829, 1.385, 18.71], [6.1, 0.929, 16.967], [4.144, 7.84, 22.26], [7.642, 6.889, 18.662], [5.914, 2.654, 18.267], [2.391, 10.608, 20.513], [6.005, 6.555, 16.724], [4.009, 9.247, 18.459], [4.141, 6.472, 20.788], [4.068, 10.654, 16.87], [8.712, 6.178, 10.448], [7.669, 4.022, 18.473], [0.849, 5.189, 14.79], [9.58, 8.739, 9.344], [9.382, 5.246, 14.037], [5.666, 2.58, 13.932], [0.965, 10.809, 17.298], [8.95, 6.503, 12.398], [0.84, 8.175, 11.932], [8.248, 1.935, 16.435], [5.504, 7.549, 14.732], [5.935, 3.846, 16.58], [9.564, 9.493, 14.659], [9.982, 0.89, 13.992], [0.547, 9.204, 18.287], [4.502, 3.091, 11.496]]}, "run_times": ["melt and quench of 2 cells with the learned potential PET-MAD, 64 runs (160 atoms): 1,886 to 5,383 s each on 4 vCPUs (AMD EPYC, Intel Xeon).", "r²SCAN relaxation, 128 runs (160 atoms): 102 to 1,441 s each on 16 vCPUs (AMD EPYC, Intel Xeon).", "HSE06 single point, 4 runs (160 atoms): 375 to 519 s each on 16 vCPUs (AMD EPYC)."]}